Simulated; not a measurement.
{"formula": "SrNbNiAs2", "space_group": "I-4m2", "property": "plasma frequency and Fermi velocity", "method": {"name": "r²SCAN", "program": "The DFT code and BoltzTraP2 26.3.1", "known_error": "In our tests on 28 metals, its plasma frequencies missed the measured ones by 13% in the median and were mostly too high, most of all in the magnets Fe and FeSn, at 1.7 and 2.6 times the measured."}, "notes": ["BoltzTraP2 interpolated the bands from 180 irreducible k-points. The sums over the Fermi surface are at 300 K, without spin–orbit coupling. The plasma frequency is Drude's, unscreened. All electrons are taken to have one mean free path λ, which isn't calculated. Correlations that make electrons heavier are left out.", "These are the figures of the magnetic order that is given, and can change much with that order."], "caution": "The crystal's structure or ground state is in some doubt; see the notes after the results.", "values": {"plasma_frequency_eV": 2.37, "rms_fermi_velocity_1e5_m_per_s": 2.54, "resistivity_times_mean_free_path_1e-16_ohm_m2": 23.6, "lowest_plasma_frequency_eV": 1.82, "highest_plasma_frequency_eV": 2.6, "resistivity_times_mean_free_path_along_best_axis_1e-16_ohm_m2": 20.5, "resistivity_times_mean_free_path_along_worst_axis_1e-16_ohm_m2": 33.8, "spin_polarisation_of_current_percent": 19}, "structure": {"cell": {"a": 3.985, "c": 13.129}, "sites": [["Sr", "2a", 0, 0, 0], ["Nb", "2c", 0, 0.5, 0.25], ["Ni", "2d", 0, 0.5, 0.75], ["As", "4e", 0, 0, 0.3657]], "relaxed_in": "r²SCAN", "starting_structure": "a calculated one from the Alexandria database"}, "ground_state": {"method": "r²SCAN", "program": "dft", "energy_above_hull_meV_per_atom": 85, "magnetic_order": "ferromagnetic", "kind_of_order_is_decided_in_this_method": false}, "notes_on_the_results": {"notes": ["The plasma frequency is 2.60 eV in the ab plane and 1.82 along c, with a root mean square of 2.37.", "The resistivity times λ is 20.5 × 10⁻¹⁶ Ω m² in the ab plane and 33.8 along c, with a harmonic mean of 23.6.", "The mean plasma frequency is 1.83 eV for the majority spin and 1.51 eV for the minority spin, which add in squares. In these sums the two spins have 0.40 and 0.29 states per eV and atom, with root-mean-square velocities of 2.57 and 2.49 × 10⁵ m/s. With one relaxation time, the current's spin polarisation is 19%, in favour of the majority spin.", "The remaining notes are on the crystal's structure and ground state.", "The magnetic order is undecided, since the lowest states are too close to rank with confidence. DFT often gives a metal weak moments that the real one lacks, so this one's may not be real."]}, "run_times": {"this_property": ["r²SCAN single point with band energies (5 atoms, 972 k-points, bands at 87 k-points, spin-polarised): 62 s on 4 vCPUs (Intel Xeon).", "r²SCAN single point with band energies, 2 runs (5 atoms, 972 k-points, spin-polarised): 22 s (bands at 180 k-points) and 23 s (bands at 320 k-points) on 16 vCPUs (Intel Xeon).", "BoltzTraP2, band interpolation and Boltzmann transport, 2 runs (5 atoms, 9 bands): 4 s (180 irreducible k-points) and 5 s (87 irreducible k-points) on 4 vCPUs (AMD EPYC).", "Together these used 17 vCPU-minutes."]}}